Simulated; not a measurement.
{"formula": "CuInO2", "space_group": "R-3m", "property": "point defect", "of": {"defect": "Sn on In's site"}, "method": {"name": "DD-RSH-CAM supercell at one k-point, with the atoms held where r²SCAN left them after a search in PBEsol, and corrected for its size", "program": "VASP 6.6.1, with our DFT code for the band gap and the permittivities, and pydefect 0.10.1 for the correction", "known_error": "Seventeen donors' levels were 0.19 eV from measured ones on average, but the six deeper than 0.1 eV were 0.4 off and the worst 1.7."}, "notes": ["Charges from +1 to −1 were calculated, in a supercell of 64 atoms whose images lie 9.6 Å apart. There, at one mean-value k-point, away from Γ, VASP relaxed seven defect structures with PBEsol, and then, with r²SCAN, the best at each charge that the defect held. A relaxation stops, often at its first step in the second functional, once it is predicted to gain under 4 meV more in the first or 8 meV in the second, and that gain is counted. One that runs out of steps may have up to 50 meV left. The size correction (after Kumagai and Oba) uses a static permittivity of 6.7 to 9.0 by axis.", "Only the nearest neighbours are listed, so longer bonds may be left out.", "A shallow level's depth isn't the hybrid's own, since the model takes its mass and permittivity from the study in r²SCAN.", "The remaining notes are on the crystal's structure and ground state.", "r²SCAN binds monovalent Cu in oxides too weakly against divalent Cu and the metal, by about 0.1 eV for each Cu atom in our test against measurement. So it makes Cu₂O unstable against CuO and Cu, though the real one is stable.", "r²SCAN puts Cu's and Ag's filled d levels too high, so such a compound's gap is typically 0.8 to 1.5 eV too narrow, and can close."], "caution": "Some of these results are doubtful; see the notes after them.", "structure": {"cell": {"a": 3.307, "c": 17.318}, "sites": [["Cu", "3a", 0, 0, 0], ["In", "3b", 0, 0, 0.5], ["O", "6c", 0, 0, 0.1056]], "relaxed_in": "r²SCAN", "starting_structure": "a measured one from the Crystallography Open Database"}, "values": {"host_band_gap_eV": 2.49, "stable_charges": [1, 0], "transition_levels": [{"charges": "+1/0", "above_valence_band_eV": 2.39, "below_conduction_band_eV": 0.1, "kind": "shallow donor"}]}, "ground_state": {"method": "r²SCAN", "program": "our DFT code", "energy_above_hull_meV_per_atom": 21, "magnetic_order": "none"}, "notes_on_the_results": {"notes": ["VASP then ran DD-RSH-CAM on two of the defect's structures and on the perfect cell, with the atoms held. Those are the states that were stable in r²SCAN or might become so, and the hybrid hasn't tested any other charge. The valence-band top is the perfect cell's highest level, moved by r²SCAN's step from its k-point to the true top, and the gap of 2.5 eV is DD-RSH-CAM's by our DFT code. DD-RSH-CAM's share of exact exchange falls from 100% at short range to 20% at long range, which is the inverse of the crystal's electronic permittivity, and is half way between at 0.4 Å. In our tests DD-RSH-CAM gives Cu₂O its measured gap, but makes those of CuCl, CuBr and CuI 0.5 to 0.8 eV too wide.", "As the Fermi level rises through the gap, the defect's charge goes from +1 to 0. (+1/0) is shallow: no deeper state of its electron was found, and a hydrogen-like model with a calculated band mass of 0.5 free-electron masses binds it by roughly 0.1 eV. No negative state was found to be stable in the gap.", "Counting from the valence-band top, the study from r²SCAN's energies, in HSE06's gap of 1.7 eV, has (+1/0) shallow, about 0.1 eV from the conduction-band bottom by a hydrogen-like model.", "At a charge of +1, it has 6 O at 2.09 Å, where In had 6 O at 2.18 Å.", "In DD-RSH-CAM some of the charge is in a band at a charge of 0, so that state is left out.", "At a charge of −1 the extra electrons spread widely from each of the search's usual starting structures that settled in PBEsol, whose conduction band lies too low. So three distorted starting structures were relaxed again at a k-point where that band lies 0.73 eV higher. None gave a settled structure with those electrons localised in the gap. A DX centre isn't ruled out.", "These further numbers aren't settled. A state at a charge of 0 isn't counted, since some of the charge is in a band. If it is counted, then by DD-RSH-CAM's own states, at +1 and 0, (+1/0) lies 0.06 eV below the conduction-band bottom. The energy of so spread an electron depends on the cell. At its one k-point, the perfect crystal's lowest empty level lies 0.67 eV above the conduction-band bottom, and the electron gains up to 0.38 eV by exchange with itself."]}, "run_times": {"this_property": ["Our DFT code, r²SCAN DFPT permittivity and Born charges with their ground state (4 atoms, 500 k-points, further k-points of its own for the field's response): 21 s on 4 vCPUs (AMD EPYC).", "Our DFT code, RPA@r²SCAN dielectric matrix at one q-point with its ground state (4 atoms, 16 k-points, 491 empty bands, 150 eV screening cutoff): 3 s on 4 vCPUs (AMD EPYC).", "Our DFT code, DD-RSH-CAM single point (4 atoms, 256 k-points): 18 s on 16 vCPUs (AMD EPYC).", "Our DFT code, DD-RSH-CAM's screened stand-in single point with band energies (4 atoms, 256 k-points, bands at 2 k-points): 28 s on 16 vCPUs (AMD EPYC).", "Our DFT code, r²SCAN single point (4 atoms, 196 k-points): 5 s on 4 vCPUs (AMD EPYC).", "Our DFT code, HSE06 single point with band energies (4 atoms, 256 k-points, bands at 2 k-points): 20 s on 16 vCPUs (AMD EPYC).", "Our DFT code, r²SCAN single point with band energies (4 atoms, 432 k-points, bands at 4 k-points): 5 s on 4 vCPUs (AMD EPYC).", "Our DFT code, r²SCAN DFPT Γ-point phonons, permittivity and Born charges with their ground state (4 atoms, 500 k-points, further k-points of its own for the field's response): 23 s on 16 vCPUs (AMD EPYC).", "pydefect, finite-size charge corrections, 7 runs: 2 to 3 s each on 4 vCPUs (AMD EPYC), summing to 16 s.", "Its runs, timed or not, include those on the perfect crystal, and the semilocal search for the defect's structures."]}}